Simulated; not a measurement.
{"formula": "MnNiPd14", "space_group": "P4/mmm", "property": "relaxed structure and formation energy", "method": {"name": "r²SCAN", "program": "dft", "known_error": "On magnetic metals in our tests, it missed measured formation enthalpies by 0.08 eV per atom and volumes by 2% on average. Its competing phases and elements may have used any of our builds. Put on one zero, their energies agreed within 0.13 meV per atom in nine of ten, but about one magnetic run in fifty ended in another state."}, "notes": ["A learned potential took the relaxation's first steps, and DFT finished it. No distortion of lower symmetry was looked for, except any that an order of spins or orbitals brings, so the crystal may be unstable against one.", "The hull is built from a list of measured and predicted phases of these elements, in the same method. Most of those were relaxed by a learned potential and then loosely by DFT, which in a few left the potential's cell as it was.", "In our tests the cohesive energies of 22 transition metals missed by 0.4 eV per atom on average, and a compound carries its elements' errors in proportion.", "The states at the Fermi level are averaged over about 0.1 eV.", "A label such as Pd1 counts that element's sites, in the structure's order.", "The formation energy is relative to antiferromagnetic δ-Mn (lower in r²SCAN than its usual form), ferromagnetic fcc Ni and fcc Pd (ferromagnetic in r²SCAN, unlike the real metal; the moments lower that metal by about 10 meV per Pd atom).", "Our list of phases has no other structure of this formula, so none was compared.", "r²SCAN can give a metal moments that are too large, or that the real one lacks, and can choose the wrong order."], "structure": {"cell": {"a": 5.486, "c": 7.812}, "sites": [["Mn", "1a", 0, 0, 0], ["Ni", "1c", 0.5, 0.5, 0], ["Pd", "1b", 0, 0, 0.5], ["Pd", "1d", 0.5, 0.5, 0.5], ["Pd", "2e", 0, 0.5, 0.5], ["Pd", "2f", 0, 0.5, 0], ["Pd", "8r", 0.2514, 0.2514, 0.2437]], "relaxed_in": "r²SCAN", "before_relaxation": {"source": "a calculated one from the Alexandria database", "space_group": "P4/mmm", "cell": {"a": 5.553, "c": 7.872}, "sites": [["Mn", "1a", 0, 0, 0], ["Ni", "1c", 0.5, 0.5, 0], ["Pd", "1b", 0, 0, 0.5], ["Pd", "1d", 0.5, 0.5, 0.5], ["Pd", "2e", 0, 0.5, 0.5], ["Pd", "2f", 0, 0.5, 0], ["Pd", "8r", 0.251, 0.251, 0.2433]]}}, "values": {"formation_energy_eV_per_atom": -0.093, "energy_above_hull_meV_per_atom": 12, "cohesive_energy_eV_per_atom": 4.17, "band_gap_eV": 0.0, "states_at_fermi_level_per_eV_per_atom": 1.05, "unenhanced_sommerfeld_coefficient_mJ_per_K2_per_mol_of_atoms": 2.49, "density_g_per_cm3": 11.33, "volume_Å3_per_atom": 14.69, "magnetic_order": "ferromagnetic", "kind_of_order_is_decided_in_this_method": true, "net_moment_μB_per_formula_unit": 9.99, "dimensions_of_bonding": 3, "is_polar": false, "nearest_neighbours_Å": {"Ni–Pd": 2.71, "Pd–Pd": 2.72, "Mn–Pd": 2.73}, "neighbours": {"Mn": "12 Pd (8 at 2.73 and 4 at 2.74 Å) [cuboctahedron]", "Ni": "12 Pd (8 at 2.71 and 4 at 2.74 Å) [cuboctahedron]", "Pd1, Pd2 and Pd3": "12 Pd at 2.74 to 2.80 Å [cuboctahedron]", "Pd4": "8 Pd at 2.72 Å, 2 Mn at 2.74 Å and 2 Ni at 2.74 Å [cuboctahedron]", "Pd5": "1 Ni at 2.71 Å, 10 Pd at 2.72 to 2.80 Å and 1 Mn at 2.73 Å [cuboctahedron]"}, "shortest_distances_of_other_pairs_Å": {"Mn–Ni": 3.88}, "lowest_mixture_of_other_formulas": [{"formula": "MnPd10", "space_group": "C2/m", "share_of_atoms": 0.688, "formation_energy_eV_per_atom": -0.144, "structure_is_by_analogy": true}, {"formula": "NiPd3", "space_group": "P4/mmm", "share_of_atoms": 0.25, "formation_energy_eV_per_atom": -0.023, "structure_is_by_analogy": true}, {"formula": "Pd", "share_of_atoms": 0.062}], "energy_above_that_mixture_meV_per_atom": 12}, "notes_on_the_results": {"notes": ["The relaxed crystal is itself among the listed phases, one from Alexandria."]}, "run_times": {"relaxation_and_ground_state": ["The learned potential PET-OMat, first guess at the structure, which DFT may not use (16 atoms): 9 s on 4 vCPUs (AMD EPYC).", "r²SCAN single point, 3 runs (16 atoms, spin-polarised): from 38 s (36 k-points) to 62 s (200 k-points, light settings) on 4 vCPUs (Intel Xeon), summing to 2.5 min.", "r²SCAN single point, 10 runs (spin-polarised): from 16 s (16 atoms, 245 k-points, light settings) to 3.8 min (32 atoms, 96 k-points, light settings) on 16 vCPUs, summing to 18 min.", "r²SCAN relaxation (16 atoms, 150 k-points, spin-polarised, 4 steps): 50 s on 16 vCPUs (Intel Xeon).", "r²SCAN single point, 2 runs (spin-polarised, light settings): 35 s (16 atoms, 245 k-points) and 52 s (32 atoms, 100 k-points) on 16 vCPUs (Intel Xeon).", "r²SCAN relaxation, 2 runs (spin-polarised): 14 min (32 atoms, 5×5×5 k-mesh, 8 steps) and 40 min (64 atoms, 75 k-points, 5 steps) on 16 vCPUs (Intel Xeon).", "r²SCAN relaxation (32 atoms, 90 k-points, spin-polarised, 6 steps): 57 min on 32 vCPUs (Intel Xeon).", "r²SCAN relaxation, with its SCF unconverged (32 atoms, 90 k-points, spin-polarised): 5.3 min on 16 vCPUs (AMD EPYC).", "r²SCAN single point with band energies (16 atoms, 864 k-points, bands at 100 k-points, spin-polarised): 2.3 min on 16 vCPUs (Intel Xeon).", "Together these used 52 vCPU-hours."]}}